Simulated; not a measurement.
{"formula": "BaAt2O7H2", "space_group": "C2/c", "property": "electric field gradients and quadrupole couplings", "method": {"name": "r²SCAN", "program": "dft", "known_error": "In our tests on 74 crystals, 83 quadrupole couplings of various elements lay typically 10% from the measured ones, and within 25% four times in five, though small ones can be far off."}, "notes": ["The gradients are for atoms at rest. Vzz is the tensor's principal value of largest size. A coupling is the size of eQVzz/h, for the isotope's tabulated quadrupole moment Q (Stone, IAEA, INDC(NDS)-0833, 2021). A site's number counts its element's sites in the structure's order.", "Spin–orbit coupling is left out, which can move the gradients at and beside At. In our tests it moved some heavy elements' by next to nothing, and Bi's in Bi₂Se₃ by over half.", "We haven't compared a gradient at At with measurement, so the known error doesn't cover it.", "Our tests had no ²H. Where water or a CH₃, NH₃ or NH₄ group turns, a measured coupling is an average, and can be far smaller.", "The remaining notes are on the crystal's structure and ground state.", "Nearly all the compounds of At from which the hull is built are copies of like elements' compounds, so a missing competing phase is likelier than usual.", "Spin–orbit coupling, left out unless a result names it, is strong in At. In our r²SCAN tests it raised four astatides' formation energies by 0.2 eV per At atom, lowered KAtF₄'s by as much, and narrowed the astatides' gaps by up to 0.9 eV.", "The gap in r²SCAN is typically 20 to 30% too narrow, by our tests.", "With spin–orbit coupling a gap in r²SCAN is usually too narrow, so it needn't be nearer the real one than the gap without."], "caution": "Some of these results are doubtful; see the notes after them.", "values": {"sites": {"Ba": {"Vzz_1e21_V_per_m2": 12.3, "asymmetry": 0.06, "isotope": "137Ba", "quadrupole_coupling_size_MHz": 70.3, "highest_NQR_line_MHz": 35.2}, "At": {"Vzz_1e21_V_per_m2": -85.5, "asymmetry": 0.14}, "O1": {"Vzz_1e21_V_per_m2": -12.6, "asymmetry": 0.97, "isotope": "17O", "quadrupole_coupling_size_MHz": 7.8, "highest_NQR_line_MHz": 2.07}, "O2": {"Vzz_1e21_V_per_m2": 13.0, "asymmetry": 0.13, "Vzz_axis": "at 65° to the line to its nearest atom, an H", "isotope": "17O", "quadrupole_coupling_size_MHz": 8.03, "highest_NQR_line_MHz": 2.4}, "O3": {"Vzz_1e21_V_per_m2": 13.0, "asymmetry": 0.23, "Vzz_axis": "towards a neighbouring At", "isotope": "17O", "quadrupole_coupling_size_MHz": 8.04, "highest_NQR_line_MHz": 2.39}, "O4": {"Vzz_1e21_V_per_m2": 15.0, "asymmetry": 0.08, "Vzz_axis": "towards a neighbouring At", "isotope": "17O", "quadrupole_coupling_size_MHz": 9.3, "highest_NQR_line_MHz": 2.79}, "H": {"Vzz_1e21_V_per_m2": 3.47, "asymmetry": 0.1, "isotope": "2H", "quadrupole_coupling_size_MHz": 0.24, "highest_NQR_line_MHz": 0.186}}}, "structure": {"cell": {"a": 13.432, "b": 7.755, "c": 9.125, "beta": 132.01}, "sites": [["Ba", "4e", 0, 0.1358, 0.25], ["At", "8f", 0.1811, 0.4539, 0.6919], ["O", "4e", 0, 0.793, 0.25], ["O", "8f", 0.0681, 0.3399, 0.0759], ["O", "8f", 0.1529, 0.0788, 0.6419], ["O", "8f", 0.1829, 0.4193, 0.485], ["H", "8f", 0.0316, 0.2767, 0.8634]], "relaxed_in": "r²SCAN", "starting_structure": "a guess, made by putting other elements into another crystal's structure, with its cell estimated from like compounds, by learned potentials and a fit to DFT's volumes"}, "ground_state": {"method": "r²SCAN", "program": "dft", "energy_above_hull_meV_per_atom": 21, "magnetic_order": "none"}, "notes_on_the_results": {"notes": ["By Löwdin's projections, O2's p orbital along the axis of Vzz holds 1.41 electrons, and the two across it 1.79 each on average; O3's p orbital along the axis of Vzz holds 1.41 electrons, and the two across it 1.79 each on average; O4's p orbital along the axis of Vzz holds 1.39 electrons, and the two across it 1.80 each on average. These counts move charge from anions to cations, so they compare only between sites with like neighbours, and to about 0.03 electron. In our tests such counts followed large changes of a gradient, but not always those of about 10%.", "Where the asymmetry is near 1, Vzz's sign and axis say little."]}, "run_times": {"this_property": ["r²SCAN single point with electric field gradients (24 atoms, 5×5×5 k-mesh): 19 s on 16 vCPUs (Intel Xeon).", "r²SCAN single point (24 atoms, 5×5×5 k-mesh): 25 s on 16 vCPUs (Intel Xeon).", "Together these used 12 vCPU-minutes."]}}